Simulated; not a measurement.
{"formula": "Zn2HfCl8", "space_group": "C2/m", "property": "spin–orbit splittings at the band edges", "method": {"name": "r²SCAN with spin–orbit coupling", "program": "dft", "known_error": "In our tests on 11 semiconductors with no atom heavier than tellurium, r²SCAN's split-off energies were typically 5% under the measured ones (in Carrier and Wei, arXiv:cond-mat/0403409), while its gaps are usually too narrow, and its spin splittings have had only one test against measurement (Sakano et al., arXiv:1205.3005)."}, "notes": ["The bands, and so the gap, were made self-consistent with spin–orbit coupling, with no atom moved.", "The crystal has an inversion, which with time reversal keeps every level twofold, so no band's spins are split.", "Coordinates of k are in the reciprocal axes of the conventional cell.", "The remaining notes are on the crystal's structure and ground state.", "The gap of a halide in r²SCAN+rVV10 is typically 25 to 35% too narrow, by our tests."], "structure": {"cell": {"a": 12.315, "b": 7.308, "c": 8.24, "beta": 129.22}, "sites": [["Zn", "4i", 0.3448, 0, 0.3274], ["Hf", "2a", 0, 0, 0], ["Cl", "4i", 0.0249, 0, 0.3107], ["Cl", "4i", 0.4754, 0, 0.6817], ["Cl", "8j", 0.1899, 0.2377, 0.1597]], "relaxed_in": "r²SCAN+rVV10", "starting_structure": "a calculated one from the Alexandria database"}, "values": {"r²SCAN_gap_without_the_coupling_eV": 3.84, "r²SCAN_gap_with_the_coupling_eV": 3.82, "valence_top_at": "near k = (0.25, 0, −0.33)", "conduction_bottom_at": "zone-boundary point k = (1, 0, 0)", "valence_spin_splitting_meV": 0, "valence_spin_splitting_coefficient_α_eV_Å": 0, "conduction_spin_splitting_meV": 0, "conduction_spin_splitting_coefficient_α_eV_Å": 0}, "ground_state": {"method": "r²SCAN+rVV10", "program": "dft", "energy_above_hull_meV_per_atom": 50, "magnetic_order": "none"}, "notes_on_the_results": {"notes": ["Without the coupling, neither edge is a threefold level that lies clear of the other bands, so no split-off energy is given."]}, "run_times": {"this_property": ["r²SCAN single point, 2 runs (11 atoms): 10 s (32 k-points) and 22 s (144 k-points) on 4 vCPUs (Intel Xeon).", "r²SCAN single point with band energies (11 atoms, 32 k-points, bands at 76 k-points): 8 s on 16 vCPUs (Intel Xeon).", "r²SCAN single point with band energies (11 atoms, 32 k-points, bands at 23 k-points): 11 s on 4 vCPUs (Intel Xeon).", "r²SCAN+SOC single point with band energies (11 atoms, 32 k-points, with a search for the band edges over many further k-points): 19 s on 16 vCPUs (Intel Xeon).", "Together these used 10 vCPU-minutes."]}}